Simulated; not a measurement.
{"formula": "TlAg2MoBr8", "space_group": "P-1", "property": "magnetic ground state among collinear orders", "method": {"name": "r²SCAN+U+rVV10 (U = 2.7 eV on Mo)", "program": "dft", "known_error": "On oxides and halides with a U in our tests, it told rightly whether a magnet has a net moment or is an antiferromagnet in 158 of 184, missed measured ordered moments by 0.3 μB on average, and gave an order to 10 of 11 that really have none. Its competing phases and elements may have used any of our builds. Put on one zero, their energies agreed within 0.13 meV per atom in nine of ten, but about one magnetic run in fifty ended in another state."}, "notes": ["The moments are spins alone, and a site's is that within a sphere whose radius is about 0.4 of its atom's shortest bond. That holds only a third to three quarters of a 4d or 5d ion's spin.", "The values with spin–orbit coupling rest on a further run, with no atom moved and the spins started along c. All the others leave it out."], "caution": "Some of these results are doubtful; see the notes after them.", "structure": {"cell": {"a": 6.981, "b": 6.574, "c": 7.999, "alpha": 72.05, "beta": 89.94, "gamma": 79}, "sites": [["Tl", "1a", 0, 0, 0], ["Ag", "2i", 0.498, 0.0065, 0.254], ["Mo", "1b", 0, 0, 0.5], ["Br", "2i", 0.1042, 0.2564, 0.2037], ["Br", "2i", 0.1094, 0.2493, 0.6696], ["Br", "2i", 0.3487, 0.7504, 0.5607], ["Br", "2i", 0.3605, 0.7516, 0.0645]], "relaxed_in": "r²SCAN+U+rVV10 (U = 2.7 eV on Mo)", "starting_structure": "a calculated one from the Alexandria database"}, "values": {"magnetic_order": "antiferromagnetic", "kind_of_order_is_decided_in_this_method": true, "net_moment_μB_per_formula_unit": 0.0, "site_moments_μB": {"Mo": [2.3, -2.3]}, "with_spin_orbit": {"sizes_of_spin_moments_μB": {"Mo": 2.29}}, "without_it_on_the_same_k_points": {"sizes_of_spin_moments_μB": {"Mo": 2.3}}, "list_of_orders": [{"order": "the ground state's order (spins opposed in none of the Mo–Mo pairs at 6.57 Å, all at 6.98 Å and all at 8.00 Å)", "energy_meV_per_magnetic_atom": -2.7}, {"order": "spins opposed in all of the Mo–Mo pairs at 6.57 Å, all at 6.98 Å and all at 8.00 Å", "energy_meV_per_magnetic_atom": -2.2}, {"order": "spins opposed in none of the Mo–Mo pairs at 6.57 Å, all at 6.98 Å and none at 8.00 Å", "energy_meV_per_magnetic_atom": -2.0}, {"order": "spins opposed in none of the Mo–Mo pairs at 6.57 Å, none at 6.98 Å and all at 8.00 Å", "energy_meV_per_magnetic_atom": -1.3}, {"order": "parallel spins", "energy_meV_per_magnetic_atom": 0}]}, "ground_state": {"method": "r²SCAN+U+rVV10", "program": "dft", "energy_above_hull_meV_per_atom": 9}, "notes_on_the_results": {"notes": ["By their coarse meshes of k-points, the list's energies can be several meV off.", "The crystal's relaxation moved far from the starting structure.", "Spins are parallel out to 6.57 Å, and opposed in all of the Mo–Mo pairs at 6.98 Å and in all at 8.00 Å. The spins form alternating (1 0 −1) layers, 5.2 Å apart. With its spins parallel, the net moment is 3.00 μB per formula unit, which counts the spin outside the spheres too.", "This is the lowest state found from 13 collinear starts. The list's distances and energies, per Mo, are from rougher runs with fewer k-points, on the structure relaxed from parallel spins. With the full k-points, and relaxed only where that promised a gain, this state lies 2.7 meV per Mo below parallel spins. Relaxing this order promised next to no gain, so its structure is the one to which the parallel start relaxed. The list leaves out further states, from −0.7 up.", "The gap in r²SCAN+U+rVV10 may be too narrow, but a U on Mo or W can also open a gap in a crystal that is really a metal."]}}